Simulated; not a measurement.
{"formula": "BaGdAgSe3", "space_group": "Cmcm", "property": "orbital make-up of the electronic states", "method": {"name": "r²SCAN+rVV10, with Löwdin's projections of the states", "program": "our DFT code", "known_error": "In our tests on 61 crystals, our DFT code and VASP agreed within 0.05 eV on a centre and 1 point on a share nine times in ten, but another choice of orbitals often changes a share by 10 to 60% of itself, and typically moves a centre by 0.1 eV, or by 0.3 for an early metal's d and 0.7 for a metal's p."}, "notes": ["Our DFT code projects the states on free atoms' orbitals, made orthogonal by Löwdin's method, and our own script averages over energy, so counts and shares are approximate.", "A shell's centre is the mean energy of the middle 80% of its filled states, over all its element's atoms, and its marks are the means around their 10% and 90% points. Its count includes its share of the bonds, so a formally empty shell has one too.", "r²SCAN puts Gd's filled 4f states about 3 eV too high, and its empty ones too low.", "Energies are from the valence-band top, and states are counted down to −12 eV, or −17 for Ba 5p, Gd 5d and Se 4p. A shell may have gaps between its marks, so its centre is a mean and needn't be a level. Weight in a distant band can pull a mark far out, and the centre too.", "The shares of the highest filled and the lowest empty state are means over any states that are degenerate with them. Those within 0.3 eV can differ, since a flatter band nearby can outweigh that state.", "The rest of the states lies in shells that aren't named, such as most elements' outer s, or in no orbital, as between the atoms. Most metals' empty p shells aren't projected on, so their neighbours' counts and shares take in part of that weight.", "The empty d shell of Ba is projected on for the shares, and not for the counts.", "The d shells of Ba and Gd are wide enough to take in part of the neighbours' states, so their weight in the filled states can be too high.", "These states are calculated without spin–orbit coupling, which would split Ba 5p, Gd 4f and Se 4p.", "The remaining notes are on the crystal's structure and ground state.", "The gap in r²SCAN+rVV10 is typically 20 to 30% too narrow, by our tests.", "r²SCAN+rVV10 can choose the wrong magnetic order, or give one to a crystal that really has none."], "structure": {"cell": {"a": 4.273, "b": 14.118, "c": 10.734}, "sites": [["Ag", "4c", 0, 0.4691, 0.25], ["Ba", "4c", 0, 0.7501, 0.25], ["Gd", "4a", 0, 0, 0], ["Se", "4c", 0, 0.0793, 0.25], ["Se", "8f", 0, 0.3623, 0.0514]], "relaxed_in": "r²SCAN+rVV10", "starting_structure": "a calculated one, made by putting other elements into a structure from the Materials Project or the Crystallography Open Database and relaxing it with the learned potential PET-OMat"}, "values": {"filled_shells": {"Ag 4d": {"electrons_per_atom": 9.8, "centre_eV": -3.95, "lower_mark_eV": -4.6, "upper_mark_eV": -1.7}, "Ba 5p": {"electrons_per_atom": 6.0, "centre_eV": -12.84, "lower_mark_eV": -13.5, "upper_mark_eV": -11.9}, "Gd 5d": {"electrons_per_atom": 1.9, "centre_eV": null, "lower_mark_eV": null, "upper_mark_eV": -1.1}, "Gd 4f": {"electrons_per_atom": 7.1, "centre_eV": -4.87, "lower_mark_eV": -4.9, "upper_mark_eV": -4.7}, "Se 4p": {"electrons_per_atom": 4.9, "centre_eV": -2.16, "lower_mark_eV": -4.3, "upper_mark_eV": -0.7}}, "shares_within_0.3_eV_of_the_valence_band_top_percent": {"Se 4p": 78, "Ag 4d": 13, "Gd 4f": 3, "Gd 5d": 2, "Ba 5d": 2, "the rest": 2}, "shares_within_0.3_eV_of_the_conduction_band_bottom_percent": {"Gd 5d": 45, "Ba 5d": 30, "Gd 4f": 11, "Se 4p": 5, "Ag 4d": 2, "the rest": 6}, "shares_of_the_highest_filled_state_percent": {"Se 4p": 81, "Ag 4d": 13, "Gd 4f": 3, "Ba 5d": 1, "the rest": 2}, "shares_of_the_lowest_empty_state_percent": {"Gd 5d": 49, "Ba 5d": 35, "Se 4p": 5, "Ag 4d": 3, "the rest": 7}}, "ground_state": {"method": "r²SCAN+rVV10", "program": "our DFT code", "energy_above_hull_meV_per_atom": 0, "magnetic_order": "antiferromagnetic"}, "notes_on_the_results": {"notes": ["Part of Gd 5d lies far down, among the s bands, which pull its lower mark down to −11.1 eV, and can pull its centre too, which comes out at −3.21 eV, so neither is given as a value.", "The highest energy at which Ba 5p holds most of the states is −12.60 eV, with no empty range between that and the next filled states."]}, "run_times": {"this_property": ["Our DFT code, r²SCAN+rVV10 single point with density of states, 2 runs (24 atoms, 36 k-points, 336-point k-mesh for the density of states, spin-polarised): 7.9 min each on 16 vCPUs (AMD EPYC).", "Of these, the runs added for the analysis of the shells (methods run: r²SCAN+rVV10) used 2.1 vCPU-hours.", "Of these, the runs added for the analysis of the band edges (methods run: r²SCAN+rVV10) used 2.1 vCPU-hours.", "A calculation may also rest on runs that weren't added for it."]}}